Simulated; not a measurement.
{"formula": "Na2TlTiBr6", "space_group": "P1", "property": "effective masses", "method": {"name": "r²SCAN+U+rVV10 without spin–orbit coupling or phonons, as the bare bands' conductivity masses, averaged over each edge's carriers at 300 K", "program": "The DFT code and BoltzTraP2 26.3.1"}, "notes": ["A carrier's mass is the harmonic mean over directions.", "The distance to the next band is the least at one k-point, among the states within 0.1 eV of the edge.", "A density-of-states mass is that of one band with both spins which would hold as many carriers.", "The moments are held in their order, which a real crystal may have lost at 300 K. Another order, even of nearly the same energy, can halve or double a heavy mass.", "These masses can depend strongly on the U, and with the same U two codes differed by a quarter in one of our tests. Real carriers in such a crystal may hop as small polarons, which are left out.", "Coordinates of k are in the reciprocal axes of the conventional cell.", "The remaining notes are on the crystal's structure and ground state.", "In our tests on five chlorides and bromides, the gap in r²SCAN with a U was up to 1.5 eV too narrow.", "r²SCAN+U+rVV10 can choose the wrong magnetic order, or give one to a crystal that really has none.", "A U can give moments to a compound with one d electron that really has none, as it does the metal SrVO₃, and VO₂, whose ions really pair.", "With a U, an order of the d orbitals can distort a crystal far more than it really does."], "caution": "Some of these results are doubtful; see the notes after them.", "values": {"electron_mass_mₑ": 7.5, "electron_masses_by_direction_mₑ": {"at 19° from [01−1]": 5.8, "at 7° from the normal to the bc plane": 8.0, "at 22° from [011]": 10}, "electron_density_of_states_mass_mₑ": 4.0, "effective_density_of_conduction_states_at_300_K_per_cm3": 2e+20, "conduction_bottom_at": "zone-boundary point k = (0.5, −0.5, 0)", "distance_to_the_next_conduction_band_of_its_spin_eV": 0.02, "distance_to_the_conduction_bottom_of_the_other_spin_eV": 0.66, "hole_mass_mₑ": 3.0, "hole_masses_by_direction_mₑ": {"at 23° from the normal to the bc plane": 1.8, "at 11° from [1−1−1]": 2.8, "at 20° from [01−1]": 11}, "hole_density_of_states_mass_mₑ": 2.1, "effective_density_of_valence_states_at_300_K_per_cm3": 7.8e+19, "valence_top_at": "zone-boundary point k = (0.5, 0, 0)", "distance_to_the_next_valence_band_of_its_spin_eV": 0.72, "distance_to_the_valence_top_of_the_other_spin_eV": 0.66}, "structure": {"cell": {"a": 7.206, "b": 7.262, "c": 7.841, "alpha": 90.39, "beta": 117.07, "gamma": 119.55}, "sites": [["Na", "1a", 0, 0, 0], ["Na", "1a", 0.0436, 0.526, 0.5633], ["Tl", "1a", 0.4152, 0.707, 0.1254], ["Ti", "1a", 0.383, 0.1916, 0.5704], ["Br", "1a", 0.1784, 0.3721, 0.3289], ["Br", "1a", 0.2243, 0.262, 0.7877], ["Br", "1a", 0.5264, 0.1553, 0.3291], ["Br", "1a", 0.5277, 0.97, 0.789], ["Br", "1a", 0.8227, 0.5664, 0.7864], ["Br", "1a", 0.9579, 0.8083, 0.3286]], "relaxed_in": "r²SCAN+U+rVV10 (U = 1.4 eV on Ti)", "starting_structure": "a calculated one from the Alexandria database"}, "ground_state": {"method": "r²SCAN+U+rVV10", "program": "dft", "energy_above_hull_meV_per_atom": 42, "magnetic_order": "ferromagnetic", "kind_of_order_is_decided_in_this_method": false}, "notes_on_the_results": {"notes": ["HSE06 puts the conduction bottom at zone-boundary point k = (0, 0.5, 0), so the electrons' masses may differ from these.", "HSE06 puts the valence top at zone-boundary point k = (0, 0.5, −0.5), so the holes' masses may differ from these.", "The remaining notes are on the crystal's structure and ground state.", "The crystal's relaxation began in space group R3 with 10 atoms in the primitive cell, and didn't keep that symmetry.", "The magnetic order is undecided, since the lowest states are too close to rank with confidence. The spins lie 7.2 Å or more apart and hardly couple, so they would be paramagnetic at all but the lowest temperatures.", "The gap depends on the order: in r²SCAN+U+rVV10 and on the same k-points, another state, with opposed spins and no net moment, has a gap that is 0.16 eV wider."], "on_the_method": {"known_error": "We have no test on magnets or on bands as narrow as its electrons', whose masses depend strongly on the functional and the U, and whose real carriers often hop as small polarons."}}, "run_times": {"this_property": ["r²SCAN+U+rVV10 single point with band energies, 4 runs (10 atoms, 144 k-points, spin-polarised): from 31 s (bands at 106 k-points) to 3.2 min (bands at 320 k-points) on 16 vCPUs (Intel Xeon), summing to 5.4 min.", "BoltzTraP2, band interpolation and Boltzmann transport (10 atoms, 3 bands, 364 irreducible k-points): 3 s on 4 vCPUs (Intel Xeon).", "Together these used 87 vCPU-minutes."]}}